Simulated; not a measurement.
{"formula": "RbKTiO3", "space_group": "P2_1/m", "property": "electric field gradients and quadrupole couplings", "method": {"name": "r²SCAN", "program": "dft", "known_error": "In our tests on 74 crystals, 83 quadrupole couplings of various elements lay typically 10% from the measured ones, and within 25% four times in five, though small ones can be far off."}, "notes": ["The gradients are for atoms at rest. Vzz is the tensor's principal value of largest size. A coupling is the size of eQVzz/h, for the isotope's tabulated quadrupole moment Q (Stone, IAEA, INDC(NDS)-0833, 2021). A site's number counts its element's sites in the structure's order.", "The remaining notes are on the crystal's structure and ground state.", "In a wide-gap oxide of Ti, V, Nb, Ta, Mo or W, the gap in r²SCAN is typically 0 to 15% below the measured edge of absorption, by our tests."], "values": {"sites": {"Rb": {"Vzz_1e21_V_per_m2": -2.03, "asymmetry": 0.28, "isotope": "87Rb", "quadrupole_coupling_size_MHz": 6.56, "highest_NQR_line_MHz": 3.32}, "K": {"Vzz_1e21_V_per_m2": -2.47, "asymmetry": 0.38, "isotope": "39K", "quadrupole_coupling_size_MHz": 3.61, "highest_NQR_line_MHz": 1.85}, "Ti": {"Vzz_1e21_V_per_m2": 1.93, "asymmetry": 0.68, "Vzz_axis": "at 14° to its shortest bond (to O)", "isotope": "49Ti", "quadrupole_coupling_size_MHz": 11.5, "highest_NQR_line_MHz": 2.34}, "O1": {"Vzz_1e21_V_per_m2": -0.9, "asymmetry": 0.59, "isotope": "17O", "quadrupole_coupling_size_MHz": 0.554, "highest_NQR_line_MHz": 0.157}, "O2": {"Vzz_1e21_V_per_m2": -0.5, "asymmetry": 0.78, "isotope": "17O", "quadrupole_coupling_size_MHz": 0.309, "highest_NQR_line_MHz": 0.085}}}, "structure": {"cell": {"a": 6.155, "b": 5.481, "c": 6.333, "beta": 110.9}, "sites": [["Rb", "2e", 0.1939, 0.25, 0.0108], ["K", "2e", 0.5208, 0.25, 0.6849], ["Ti", "2e", 0.9224, 0.25, 0.4123], ["O", "2e", 0.6979, 0.25, 0.145], ["O", "4f", 0.1458, 0.0006, 0.4015]], "relaxed_in": "r²SCAN", "starting_structure": "a calculated one from the Alexandria database"}, "ground_state": {"method": "r²SCAN", "program": "dft", "energy_above_hull_meV_per_atom": 0, "magnetic_order": "none"}, "run_times": {"this_property": ["r²SCAN single point with electric field gradients (12 atoms, 200 k-points): 22 s on 4 vCPUs (Intel Xeon)."]}}